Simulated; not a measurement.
{"formula": "YVFe2", "space_group": "P4/mmm", "property": "electric field gradients and quadrupole couplings", "method": {"name": "r²SCAN", "program": "dft", "known_error": "In our tests on 74 crystals, none a known magnet or with a U, 83 quadrupole couplings lay typically 10% from the measured ones, but small ones can be far off, and in four salts with nearly degenerate d orbitals Fe's Mössbauer splittings were mostly 1.6 to 3 times too large."}, "notes": ["The gradients are for atoms at rest. Vzz is the tensor's principal value of largest size. A coupling is the size of eQVzz/h, for the isotope's tabulated quadrupole moment Q (Stone, IAEA, INDC(NDS)-0833, 2021).", "The gradients are those of the magnetic state, whose order, uneven filling of the orbitals or slight distortion can give a site a gradient or an asymmetry that the structure's symmetry forbids. Where it makes a site's atoms differ, the largest is given. An NQR line leaves out the hyperfine field of that order, which would split it.", "The remaining notes are on the crystal's structure and ground state.", "r²SCAN puts the magnetic metals Cr, Fe and Co too low in energy beside many of their compounds, so one that has been made can seem unstable, most of all where that element is among its competing phases.", "r²SCAN can give a metal moments that are too large, or that the real one lacks, and can choose the wrong order."], "caution": "Some of these results are doubtful; see the notes after them.", "structure": {"cell": {"a": 3.103, "c": 6.812}, "sites": [["Y", "1a", 0, 0, 0], ["V", "1b", 0, 0, 0.5], ["Fe", "2h", 0.5, 0.5, 0.3106]], "relaxed_in": "r²SCAN", "starting_structure": "a guess, made by putting other elements into a known structure and scaling its cell"}, "values": {"sites": {"Y": {"Vzz_1e21_V_per_m2": -12.2, "asymmetry": 0.0}, "V": {"Vzz_1e21_V_per_m2": 1.87, "asymmetry": 0.0, "Vzz_axis": "along c", "isotope": "51V", "quadrupole_coupling_size_MHz": 2.35, "highest_NQR_line_MHz": 0.503}, "Fe": {"Vzz_1e21_V_per_m2": -0.78, "asymmetry": 0.0}}}, "ground_state": {"method": "r²SCAN", "program": "dft", "energy_above_hull_meV_per_atom": 265, "magnetic_order": "ferrimagnetic"}, "notes_on_the_results": {"notes": ["By Löwdin's projections, V's d orbitals hold 3.96 electrons, and dxy + dx²−y² − (dxz + dyz)/2 − dz² is −0.01, with z along the axis of Vzz. These counts move charge from anions to cations, so they compare only between sites with like neighbours, and to about 0.03 electron. A positive imbalance makes Vzz more positive, but uneven p orbitals, which aren't counted, often outweigh it.", "At Y and Fe, a coarser mesh of k-points may change the gradient by up to a quarter, or by 0.04 × 10²¹ V/m² where it is small."]}, "run_times": {"this_property": ["r²SCAN single point with electric field gradients, 2 runs (4 atoms, spin-polarised): 37 s (5,776 k-points) and 78 s (14,872 k-points) on 16 vCPUs (AMD EPYC).", "r²SCAN single point (4 atoms, 3,150 k-points, spin-polarised): 73 s on 4 vCPUs (Intel Xeon).", "Together these used 36 vCPU-minutes."]}}